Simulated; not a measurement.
{"formula": "Na3WO4Cl", "space_group": "P4/nmm", "property": "the gap and the moments in HISS, a hybrid with two range separations", "method": {"name": "a middle-range hybrid, starting from the crystal as relaxed in r²SCAN", "program": "dft", "run_in": "HISS", "in_general": "HISS has exact exchange only at middle range (Lucero et al., 2012). Spin–orbit coupling and zero-point motion are left out. Allowing for those, in our tests it usually beat HSE06 in main-group semiconductors above 1.5 eV (tetrahedral ones mostly within 0.3), copper and silver halides, and wide-gap ionic crystals, though there it stays too narrow. Narrower gaps were too wide, and transition-metal oxides' by up to 3 eV. The DFT code gives the levels and the moments, and our own scripts find the band edges among them.", "caveats": ["The authors of HISS fitted its three parameters partly to the band gaps of a small set of solids, and this crystal may have been among them."]}, "notes": ["The DFT code calculated the crystal as relaxed in r²SCAN, with no atom moved, in HISS, which has exact exchange only at middle range, on PBE: at most 36%, where two electrons are 0.8 Å apart, and none where they meet or are far apart."], "values": {"band_gap_by_HISS_in_eV": 7.06, "excess_of_the_least_direct_gap_over_the_band_gap_by_HISS_in_eV": 0.06}, "structure": {"origin_choice": 2, "cell": {"a": 7.466, "c": 5.31}, "sites": [["Na", "2c", 0.25, 0.25, 0.3536], ["Na", "4d", 0, 0, 0], ["W", "2b", 0.75, 0.25, 0.5], ["O", "8i", 0.25, 0.5593, 0.298], ["Cl", "2c", 0.25, 0.25, 0.8386]], "relaxed_in": "r²SCAN", "starting_structure": "a measured one from the Crystallography Open Database"}, "notes_on_the_results": {"notes": ["Band gap (HISS): 7.06 eV, indirect, from R to Γ. The least direct gap is 7.12 eV, at Γ. r²SCAN's own gap is 5.29 eV, from Z to Γ, and its least direct gap is 5.32 eV."]}, "run_times": {"this_calculation": ["HISS single point with band energies (18 atoms, 16 k-points, bands at 1 k-point): 28 s on 16 vCPUs (Intel Xeon)."]}}